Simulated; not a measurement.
{"title": "A matched pair for the selective deposition of HfO₂: HfCp(NMe₂)₃, with hexyne as the inhibitor, on Cu(111) and on SiO₂", "precursor": "HfCp(NMe₂)₃ [(cyclopentadienyl)tris(dimethylamido)hafnium]", "inhibitor": "hexyne [3-hexyne]", "co-reactant": "H₂O [water]", "series": ["Selective deposition: each precursor, after hexyne [3-hexyne], on two surfaces. The first is bare Cu(111), and the second is amorphous SiO₂ with 4.1 OH per nm²", "Selective deposition: HfCp(NMe₂)₃ [(cyclopentadienyl)tris(dimethylamido)hafnium], after each inhibitor, on two surfaces. The first is bare Cu(111), and the second is amorphous SiO₂ with 4.1 OH per nm²"], "method": "Plane-wave PAW DFT, on periodic slabs. Learned potentials quenched any glass and proposed the poses and paths, and r²SCAN+rVV10 refined the lowest, so it gives the structures, bond lengths and charges. The other functionals' energies are single points on those structures, with hybrids only where the slab has a gap. A lower pose or path may exist, and only a few sorts of first reaction were searched. On a layer those were up to three sorts at what is left of the surface, and one attack on the inhibitor.", "known_errors": "Such calculations failed our test of whether they predict a measured selectivity. A kinetic rule, which we fixed beforehand, turned their energies into a call of growth on one surface, on the other, or with no selectivity. It was right for 22 of 50 published cases (44%), where always saying “no selectivity” is right for 25. Of the 25 selective cases it got 6 and had 3 backwards, and it called 9 of the other 25 selective. Where all the functionals agreed it was right for 19 of 38. On 24 further cases it got 11, as does that same guess. This tests the slabs, the energies and that rule together, and says nothing of any one energy's accuracy. The simpler comparisons of rates that are given here weren't tested themselves, and neither they nor the methods' agreement should be read as a forecast of whether or where a film grows. Each surface is one small, ideal patch, which is taken to stay as it is. A rate is that of the most reactive site that was found, however scarce, so a face with few such sites can seem as reactive as one with many. Steps, grain boundaries, dirt, later reactions, the precursor's decomposition in the gas and the growth of nuclei are left out, so a ratio of first steps' rates isn't a film's selectivity. This method's transition states missed our check against measurements: r²SCAN+rVV10 put 18 of 19, mostly of small molecules on silicon and metals, lower against the gas than experiments do, and was off by 0.38 eV on average (76% of their mean size, or 3.7 decades in a rate at 250 °C), and rev-vdW-DF2 by 0.30 eV (59%). A second check judged r²SCAN+rVV10's mean errors by pass marks that we fixed beforehand. Its measurements are mostly of small molecules, and its desorptions mostly of weakly bound ones, near 200 K. The 55 free-energy barriers to desorption from metals were 22% off, mostly too high, which passes, but is no better than guessing one value for all (rev-vdW-DF2 was 30% off, mostly too low, and misses). Without Au and Ag r²SCAN+rVV10's error is 32%, which would miss. The 31 on bare oxides and graphite were 18% off, which passes (rev-vdW-DF2 was 29% off, and misses). The 20 prefactors of desorption were 1.5 decades off, mostly too high, which only just passes, but is no better than guessing one value for all. The 16 free-energy barriers to a first reaction on metals were 26% off, mostly too low, which misses (rev-vdW-DF2 was 26% off, mostly too low, and misses). The 14 free-energy barriers to a layer's decomposition on metals were 51% off, mostly too high, which misses, and is no better than guessing one value for all (rev-vdW-DF2 was 50% off, and misses). The worst was four times too high, in a perfect layer that left its fragments no free site, and 3 more layers gave no value. The 10 chances that a precursor reacts at a collision were 4.2 decades off, too high in 8, which misses, and is no better than guessing one value for all (rev-vdW-DF2 was 4.0 decades off, too high in 8, and misses). About half of those references are our estimates from the dose that saturates a face, whereas the calculation is for its best site. The 12 chances that H₂ or CH₄ reacts at a collision with a metal were 1.6 decades off, too high in 12, which passes (rev-vdW-DF2 was 1.0 decades off, too high in 10, and passes). The 43 full layers' densities were 27% off, which misses. On metals the outcome was right for 42 of 43 molecules that react on heating, and 18 of 27 that leave whole, which misses. Another 5 of its slowest cases hadn't ended. No rate was checked for a precursor of Mo, Ru or Hf, on a native oxide, or for any precursor on a layer. The SiO₂ slab isn't in its lowest form. The values here count from the slab as it was prepared, unless they say otherwise.", "definitions": "Energies are electronic ones, in eV, with no zero-point term. A binding energy, a top and a reaction energy count from the surface and the molecule apart, and are negative where they lie lower. A reaction's top is its highest saddle, or what stands in for one, and its products may lie higher still. Its barrier is that top above the whole molecule's bound state, as it's given. No barrier was searched between that state and the gas or a path's start, so the desorption barrier is taken as the binding's size. A reaction's values are those of the site where its path was followed, and its product may lie lower at another. A table of the fastest reaction's rates takes each method's own fastest at each temperature. But on a layer each reaction's way in from the gas was followed too, and gives the top where it's the harder step. A layer's loss counts from the intact layer, with any co-reactant apart. It's that of one of the better-held molecules, so a weaker one may go sooner, and the last ones later. A method that has no value for it is given r²SCAN+rVV10's in the fates. Those and the uptakes are a freshly dosed layer's, before any co-reactant. A star marks what is bound to the surface, and ·H a molecule or ligand that has taken up a hydrogen.", "rates": {"about": "Rates are by transition-state theory, from each named method's energies on r²SCAN+rVV10's structures, with a value for each temperature. The spread is the range of the methods' logarithms. rev-vdW-DF2 and optB88-vdW are close kin, so their agreement shows little. Gases are ideal, with their translation, rigid rotation, symmetry number and spin. Calculated vibrations are r²SCAN+rVV10's harmonic ones, of the whole molecule and of the surface's light atoms that it engages. A small imaginary one counts as real, and any under 50 cm⁻¹ is raised to that. Estimated vibrations come from a rule of ours, which turns a gas's rigid motions into soft vibrations and is fitted to calculated ones, so their prefactors are only typical ones. On 919 calculated states, most of them outside that fit, it misses the free energy's thermal part by 12% on average (about 13-fold in a rate at 280 °C), and by far more with bulky ligands, so it's shifted to match a like calculated state where there is one. For a bulky precursor that is bonded or reacting on an insulator's layer, that shift instead comes from fits of ours to how tightly its structure is held, made on about 4,000 calculated states. With each face left out in turn, they miss those states' thermal part by 5% on average (about threefold in a rate at 250 °C). They're less sure in the most crowded states, and at a top that is no saddle. On a conductor's layer the same fits are used, and are less sure, since they were made on insulators. They're corrected there by half of their mean miss on the clean face, for that precursor or else for others. Every site is taken to cover 0.2 nm², to match the calculated one, to ignore its neighbours and to trap each molecule that strikes it while it's empty. Desorption follows from that by detailed balance. “At once” marks a constant over kT/h, about 10¹³ s⁻¹, where this theory fails and no spread is given. A reaction's rate is how fast an unreacted site is converted for good, if that were its only reaction. A product can fall back until its by-product leaves, or until a further step uses it up, which is assumed to take a second. Only the time that a site spends unreacted is counted, so a rate can exceed that step's. A layer's group that leaves as a molecule counts as lost only once it's in the gas. An H atom that splits off an arriving molecule on a metal is assumed not to return. The rate includes the wait for a molecule, so it can't exceed the collisions, and methods that all reach that limit may still differ on the barrier. Tunnelling, other conformers and a weakly bound molecule's free gliding are left out, so the spread isn't the whole error. These are single steps on an ideal face, and not rates of growth.", "celsius": [150, 250, 350], "pressures_Pa": {"precursor": 10, "inhibitor": 100, "co-reactant": 100}}, "surfaces": {"Cu(111)": {"is": "bare Cu(111)", "work_function_eV": {"r²SCAN+rVV10": 4.93}}, "SiO₂": {"is": "amorphous SiO₂ with 4.1 OH per nm²", "note": "This is one patch of 1.5 nm² of one glass, whose sites differ from each other and from other patches'. It has strained small rings, and hollows about 5 Å deep.", "slab's_band_edges_from_the_vacuum_eV": {"r²SCAN+rVV10": {"highest_filled": -8.15, "lowest_empty": -1.93}, "HSE06-D3(BJ)": {"highest_filled": -9.09, "lowest_empty": -1.75}}}}, "precursor_on_the_clean_surfaces": {"Cu(111)": {"cell": "0.88 nm², 64 atoms before the gas, 4×4 k-points and 510 eV", "doubts": ["Some of these results are doubtful; see the notes after them."], "whole_molecule": {"shortest_distances_Å": {"its N to the face's Cu": 2.24, "its Hf to the face's Cu": 3.09}, "its_most_stretched_bond": "Hf–N, by 4%", "bader_charge_of_the_bound_molecule_e": 0.0, "binding_energy_eV": {"r²SCAN+rVV10": -1.37, "rev-vdW-DF2": -0.8, "optB88-vdW": -1.01, "spread": "0.57 eV (42%)"}, "vibrations": "calculated", "desorption": {"log10_prefactor_per_second_at_250_C": 21.4, "log10_rate_constant_per_second": {"r²SCAN+rVV10": [5.9, 8.9, 10.8], "rev-vdW-DF2": [12.6, "at once", "at once"], "optB88-vdW": [10.1, 12.3, "at once"], "spread": [6.7, null, null]}}}, "fastest_reaction_by_r²SCAN+rVV10_at_250_C": {"equation": "HfCp(NMe₂)₃ → C₁₁H₂₂HfN₃* + H*, by C–H scission", "doubts": ["Some of these results are doubtful; see the notes after them."], "sort": "scission of one of its C–H bonds", "lengths_at_its_top_Å": {"C–H, parting": 1.83}, "bader_charge_of_the_gas's_atoms_at_its_end_e": 0.03, "barrier_eV": {"r²SCAN+rVV10": 0.72, "rev-vdW-DF2": 0.46, "optB88-vdW": 0.47, "spread": "0.26 eV (36%)"}, "reaction_energy_eV": {"r²SCAN+rVV10": -0.87, "rev-vdW-DF2": -0.5, "optB88-vdW": -0.7, "spread": "0.37 eV (43%)"}, "vibrations": "calculated", "log10_prefactor_per_second_at_250_C": 15.0, "notes_on_the_results": {"doubts": ["By r²SCAN+rVV10 at 250 °C its H could return within a second, so its rate holds only if that H is carried off."]}}, "log10_rate_of_the_fastest_reaction_per_site_per_second": {"r²SCAN+rVV10": [4.1, 3.9, 3.3], "rev-vdW-DF2": [2.5, 1.6, 0.9], "optB88-vdW": [4.0, 3.3, 2.5], "spread": [1.6, 2.3, 2.4]}, "other_reactions": [{"equation": "HfCp(NMe₂)₃ → Hf(C₅H₅)(NMe₂)₂* + NMe₂*", "doubts": ["Some of these results are doubtful; see the notes after them."], "r²SCAN+rVV10": {"reaction_energy_eV": -1.3}, "notes_on_the_results": {"doubts": ["At 250 °C its product mostly falls back.", "On its path the molecule comes near its periodic image, so the values include that contact."]}}, {"equation": "HfCp(NMe₂)₃ → Hf(NMe₂)₃* + C₅H₅*", "doubts": ["Some of these results are doubtful; see the notes after them."], "r²SCAN+rVV10": {"reaction_energy_eV": -1.75}, "notes_on_the_results": {"doubts": ["Another proposed path, which might be lower, came to nothing in DFT.", "On its path the molecule comes near its periodic image, so the values include that contact.", "Its reaction energy is that of a lower form of the product, to which no way was calculated."]}}], "notes_on_the_results": {"doubts": ["The bound molecule comes within 2.3 Å of its periodic image, so its energy includes that contact."]}}, "SiO₂": {"cell": "1.45 nm², 101 atoms before the gas, 1×1 k-points and 540 eV", "doubts": ["Some of these results are doubtful; see the notes after them."], "whole_molecule": {"shortest_distances_Å": {"its N to the face's H": 1.6}, "its_most_stretched_bond": "Hf–N, by 5%", "bader_charge_of_the_bound_molecule_e": 0.15, "binding_energy_eV": {"r²SCAN+rVV10": -1.3, "rev-vdW-DF2": -1.15, "optB88-vdW": -1.51, "HSE06-D3(BJ)": -1.37, "ωB97M-V": -1.32, "spread": "0.36 eV (28%)"}, "vibrations": "calculated", "desorption": {"log10_prefactor_per_second_at_250_C": 20.6, "log10_rate_constant_per_second": {"r²SCAN+rVV10": [6.2, 9.0, 10.9], "rev-vdW-DF2": [8.0, 10.4, 12.0], "optB88-vdW": [3.7, 6.9, 9.1], "HSE06-D3(BJ)": [5.4, 8.3, 10.3], "ωB97M-V": [6.0, 8.8, 10.7], "spread": [4.3, 3.5, 2.9]}}}, "fastest_reaction_by_r²SCAN+rVV10_at_250_C": {"equation": "O–H* + HfCp(NMe₂)₃ → O–Hf(C₅H₅)(NMe₂)₂* + HNMe₂", "sort": "exchange of its NMe₂ with the face's O–H", "lengths_at_its_top_Å": {"O–H, parting": 1.85, "H–N, forming": 1.02, "Hf–O, forming": 2.92}, "barrier_eV": "Its top lies below the bound state that is given.", "reaction_energy_with_the_by_product_in_the_gas_eV": {"r²SCAN+rVV10": -1.74, "rev-vdW-DF2": -1.66, "optB88-vdW": -1.95, "HSE06-D3(BJ)": -1.9, "ωB97M-V": -1.85, "spread": "0.29 eV (17%)"}, "desorption_barrier_of_the_by_product_eV": {"r²SCAN+rVV10": 0.58, "rev-vdW-DF2": 0.46, "optB88-vdW": 0.57, "HSE06-D3(BJ)": 0.44, "ωB97M-V": 0.62, "spread": "0.18 eV (31%)"}, "vibrations": "calculated"}, "log10_rate_of_the_fastest_reaction_per_site_per_second": {"r²SCAN+rVV10": [4.1, 4.1, 4.0], "rev-vdW-DF2": [4.1, 4.1, 4.0], "optB88-vdW": [4.1, 4.1, 4.0], "HSE06-D3(BJ)": [4.1, 4.1, 4.0], "ωB97M-V": [4.1, 4.1, 4.0], "spread": [0.0, 0.0, 0.0]}, "other_reactions": [{"equation": "O–H* + HfCp(NMe₂)₃ → O–Hf(NMe₂)₃* + CpH", "doubts": ["Some of these results are doubtful; see the notes after them."], "r²SCAN+rVV10": {"reaction_energy_with_the_by_product_in_the_gas_eV": -0.67}, "notes_on_the_results": {"doubts": ["Another proposed path, which might be lower, came to nothing in DFT."]}}], "notes_on_the_results": {"doubts": ["One of its paths starts from a minimum at about -1.8 eV in r²SCAN+rVV10, which lies below the bound molecule but wasn't counted as whole. A molecule that settles there is held more firmly, and may face higher barriers, than is given."]}}}, "inhibitor_on_the_clean_surfaces": {"Cu(111)": {"cell": "0.88 nm², 64 atoms before the gas, 4×4 k-points and 510 eV", "whole_molecule": {"shortest_distances_Å": {"its C to the face's Cu": 2.06}, "its_most_stretched_bond": "C–C, by 14%", "bader_charge_of_the_bound_molecule_e": -0.64, "binding_energy_eV": {"r²SCAN+rVV10": -1.9, "rev-vdW-DF2": -1.41, "optB88-vdW": -1.36, "spread": "0.54 eV (28%)"}, "vibrations": "calculated", "desorption": {"log10_prefactor_per_second_at_250_C": 18.7, "log10_rate_constant_per_second": {"r²SCAN+rVV10": [-3.5, 0.7, 3.6], "rev-vdW-DF2": [2.3, 5.4, 7.5], "optB88-vdW": [3.0, 6.0, 8.0], "spread": [6.5, 5.3, 4.4]}}}, "fastest_reaction_by_r²SCAN+rVV10_at_250_C": {"equation": "hexyne → C₆H₉* + H*, by C–H scission", "doubts": ["Some of these results are doubtful; see the notes after them."], "sort": "scission of one of its C–H bonds", "lengths_at_its_top_Å": {"C–H, parting": 1.68}, "bader_charge_of_the_gas's_atoms_at_its_end_e": -0.85, "barrier_eV": {"r²SCAN+rVV10": 1.2, "rev-vdW-DF2": 1.21, "optB88-vdW": 1.3, "spread": "0.10 eV (8%)"}, "top_eV": {"r²SCAN+rVV10": -0.71, "rev-vdW-DF2": -0.2, "optB88-vdW": -0.06, "spread": "0.65 eV (92%)"}, "reaction_energy_eV": {"r²SCAN+rVV10": -1.31, "rev-vdW-DF2": -0.74, "optB88-vdW": -0.63, "spread": "0.68 eV (52%)"}, "vibrations": "calculated", "log10_prefactor_per_second_at_250_C": 13.7, "notes_on_the_results": {"doubts": ["By r²SCAN+rVV10 at 250 °C its H could return within a second, so its rate holds only if that H is carried off.", "Its reaction energy is that of a lower form of the product, to which no way was calculated."]}}, "log10_rate_of_the_fastest_reaction_per_site_per_second": {"r²SCAN+rVV10": [1.2, 3.6, 5.0], "rev-vdW-DF2": [1.0, 3.1, 2.9], "optB88-vdW": [0.0, 1.9, 1.7], "spread": [1.2, 1.7, 3.3]}}}, "inhibitor_layers": {"Cu(111)": {"form": "a layer of C₆H₉ from hexyne, held by C–Cu bonds (hexyne → C₆H₉* + ½ H₂)", "molecules_in_the_cell": 4, "molecules_per_nm2": 2.7, "height_Å": 4.5, "bonds_to_the_face": {"C–Cu": {"for_each_molecule": 7.0, "mean_Å": 2.12}}, "share_of_the_face_hidden_from_above": 0.88, "widest_opening_from_above_Å": 2.2, "widest_opening_with_one_missing_Å": 3.4, "energy_of_adding_the_first_eV": {"r²SCAN+rVV10": -0.95, "rev-vdW-DF2": -0.55, "optB88-vdW": -0.5, "spread": "0.45 eV (47%)"}, "loss_by_H₂O": {"equation": "C₆H₉* + H₂O → hexyne + OH*", "doubts": ["Some of these results are doubtful; see the notes after them."], "top_eV": {"r²SCAN+rVV10": 0.21, "rev-vdW-DF2": 0.33, "optB88-vdW": 0.29, "spread": "0.12 eV (57%)"}, "reaction_energy_with_the_by_product_in_the_gas_eV": {"r²SCAN+rVV10": 0.67, "rev-vdW-DF2": 0.56, "optB88-vdW": 0.51, "spread": "0.16 eV (24%)"}, "vibrations": "calculated", "log10_rate_per_molecule_per_second": {"r²SCAN+rVV10": [-1.1, -0.1, 0.2], "rev-vdW-DF2": [-1.7, -1.1, -0.7], "optB88-vdW": [-1.3, -0.7, -0.4], "spread": [0.6, 1.0, 0.9]}, "notes_on_the_results": {"doubts": ["A stretch of its way has no located saddle, and a higher one may lie there.", "The layer is crowded, in that its weakest molecule gains 0.4 eV less than a lone one in r²SCAN+rVV10. Any one molecule's loss can relieve that, so a fast loss may only thin the layer."]}}}, "SiO₂": {"form": "a layer of C₆H₁₁ from hexyne, held by C–O bonds, in place of some of the face's H (hexyne + H* → C₆H₁₁*)", "doubts": ["Some of these results are doubtful; see the notes after them."], "molecules_in_the_cell": 5, "molecules_per_nm2": 3.4, "height_Å": 4.4, "bonds_to_the_face": {"C–O": {"for_each_molecule": 1.0, "mean_Å": 1.39}}, "share_of_the_face_hidden_from_above": 0.94, "widest_opening_from_above_Å": 1.2, "widest_opening_with_one_missing_Å": 4.1, "face's_protons_left_in_the_cell": {"O–H": 1}, "energy_of_adding_the_first_eV": {"r²SCAN+rVV10": -1.68, "rev-vdW-DF2": -1.61, "optB88-vdW": -1.79, "HSE06-D3(BJ)": -1.78, "ωB97M-V": -1.64, "spread": "0.18 eV (11%)"}, "notes_on_the_results": {"doubts": ["By r²SCAN+rVV10 this form wouldn't be taken up in 100 s at 100 Pa and then stay for a second, between 100 and 300 °C, so the layer may not form.", "The layer with a hole lies 0.3 eV above the best packing of as many molecules, and one of its face's atoms is 1.6 Å from its place on the clean face. So the hole may be more reactive than a site that was never filled."]}}}, "precursor_on_a_full_layer": {"Cu(111)": {"note": "These take the layer as given, though r²SCAN+rVV10 doesn't show it to stay at 150 °C.", "cell": "1.48 nm², with 168 atoms in the slab and its layer, 2×2 k-points and a cutoff of 510 eV", "doubts": ["Some of these results are doubtful; see the notes after them."], "not_searched": ["No attack on the inhibitor was searched, since none of the usual sorts suits it and this precursor.", "The clean face's reaction HfCp(NMe₂)₃ → Hf(NMe₂)₃* + C₅H₅* wasn't searched here."], "whole_molecule": {"shortest_distances_Å": {"its H to an inhibitor's H": 2.08}, "height_of_its_Hf_above_the_undisturbed_layer's_highest_heavy_atom_Å": 2.5, "bader_charge_of_the_bound_molecule_e": 0.0, "binding_energy_eV": {"r²SCAN+rVV10": -0.85, "rev-vdW-DF2": -0.72, "optB88-vdW": -1.08, "spread": "0.36 eV (42%)"}, "vibrations": "estimated", "desorption": {"log10_prefactor_per_second_at_250_C": 19.1, "log10_rate_constant_per_second": {"r²SCAN+rVV10": [10.3, 12.0, "at once"], "rev-vdW-DF2": [11.8, "at once", "at once"], "optB88-vdW": [7.6, 9.8, 11.3], "spread": [4.2, null, null]}}}, "fastest_reaction_by_r²SCAN+rVV10_at_250_C": {"equation": "HfCp(NMe₂)₃ → C₁₁H₂₂HfN₃* + H*, by C–H scission", "doubts": ["Some of these results are doubtful; see the notes after them."], "sort": "scission of one of its C–H bonds", "lengths_at_its_top_Å": {"C–H, parting": 2.12}, "barrier_eV": {"r²SCAN+rVV10": 1.72, "rev-vdW-DF2": 1.76, "optB88-vdW": 1.82, "spread": "0.10 eV (6%)"}, "top_eV": {"r²SCAN+rVV10": 0.87, "rev-vdW-DF2": 1.04, "optB88-vdW": 0.74, "spread": "0.30 eV (34%)"}, "reaction_energy_eV": {"r²SCAN+rVV10": 0.6, "rev-vdW-DF2": 0.79, "optB88-vdW": 0.51, "spread": "0.28 eV (47%)"}, "vibrations": "estimated", "log10_prefactor_per_second_at_250_C": 12.1, "notes_on_the_results": {"doubts": ["By r²SCAN+rVV10 at 250 °C its H could return within a second, so its rate holds only if that H is carried off.", "Its saddle wasn't followed down to the reactants and the products.", "Its product has a HfC₁₁H₂₂N₃ with no bond to the face or the layer. Whether that would stay wasn't calculated.", "The search moved inhibitors by up to 2.0 Å across the face, and the energies include that. No barrier to those moves was calculated, so the layer may block more than this shows."]}}, "log10_rate_of_the_fastest_reaction_per_site_per_second": {"r²SCAN+rVV10": [-13.0, -11.1, -9.8], "rev-vdW-DF2": [-15.0, -12.8, -11.2], "optB88-vdW": [-11.4, -9.9, -8.8], "spread": [3.6, 2.9, 2.4]}, "notes_on_the_results": {"doubts": ["The search moved inhibitors by up to 2.4 Å across the face, and the energies include that. No barrier to those moves was calculated, so the layer may block more than this shows."]}}, "SiO₂": "It wasn't calculated, since this layer isn't shown to stay at any of these temperatures, by any of the methods."}, "precursor_on_a_layer_with_one_molecule_missing": {"Cu(111)": {"note": "These take the layer as given, though r²SCAN+rVV10 doesn't show it to stay at 150 °C.", "cell": "1.48 nm², with 153 atoms in the slab and its layer, 2×2 k-points and a cutoff of 510 eV", "not_searched": ["No attack on the inhibitor was searched, since none of the usual sorts suits it and this precursor.", "The clean face's reaction HfCp(NMe₂)₃ → Hf(NMe₂)₃* + C₅H₅* wasn't searched here."], "whole_molecule": {"shortest_distances_Å": {"its H to the face's Cu": 2.81}, "height_of_its_Hf_above_the_undisturbed_layer's_highest_heavy_atom_Å": 2.1, "bader_charge_of_the_bound_molecule_e": -0.02, "binding_energy_eV": {"r²SCAN+rVV10": -1.0, "rev-vdW-DF2": -0.84, "optB88-vdW": -1.18, "spread": "0.34 eV (34%)"}, "vibrations": "estimated", "desorption": {"log10_prefactor_per_second_at_250_C": 19.1, "log10_rate_constant_per_second": {"r²SCAN+rVV10": [8.6, 10.6, 11.9], "rev-vdW-DF2": [10.4, 12.1, "at once"], "optB88-vdW": [6.4, 8.8, 10.5], "spread": [4.0, 3.3, null]}}}, "fastest_reaction_by_r²SCAN+rVV10_at_250_C": {"equation": "HfCp(NMe₂)₃ → C₁₁H₂₂HfN₃* + H*, by C–H scission", "doubts": ["Some of these results are doubtful; see the notes after them."], "sort": "scission of one of its C–H bonds", "lengths_at_its_top_Å": {"C–H, parting": 1.93}, "barrier_eV": {"r²SCAN+rVV10": 1.08, "rev-vdW-DF2": 1.12, "optB88-vdW": 1.19, "spread": "0.11 eV (10%)"}, "top_eV": {"r²SCAN+rVV10": 0.08, "rev-vdW-DF2": 0.28, "optB88-vdW": 0.01, "spread": "0.27 eV"}, "reaction_energy_eV": {"r²SCAN+rVV10": -0.35, "rev-vdW-DF2": 0.1, "optB88-vdW": -0.19, "spread": "0.45 eV (129%)"}, "vibrations": "estimated", "log10_prefactor_per_second_at_250_C": 12.5, "notes_on_the_results": {"doubts": ["By r²SCAN+rVV10 at 250 °C its H could return within a second, so its rate holds only if that H is carried off.", "Its saddle wasn't followed down to the reactants and the products.", "The search moved inhibitors by up to 2.3 Å across the face, and the energies include that. No barrier to those moves was calculated, so the layer may block more than this shows."]}}, "log10_rate_of_the_fastest_reaction_per_site_per_second": {"r²SCAN+rVV10": [-3.4, -3.3, -3.2], "rev-vdW-DF2": [-5.7, -5.2, -4.8], "optB88-vdW": [-2.5, -2.6, -2.6], "spread": [3.2, 2.6, 2.2]}, "other_reactions": [{"equation": "HfCp(NMe₂)₃ → Hf(C₅H₅)(NMe₂)₂* + NMe₂*", "doubts": ["Some of these results are doubtful; see the notes after them."], "r²SCAN+rVV10": {"reaction_energy_eV": 0.46}, "notes_on_the_results": {"doubts": ["At 250 °C its product mostly falls back.", "Its saddle wasn't followed down to the reactants and the products.", "The search moved inhibitors by up to 3.6 Å across the face, and the energies include that. No barrier to those moves was calculated, so the layer may block more than this shows."]}}]}, "SiO₂": "It wasn't calculated, since this layer isn't shown to stay at any of these temperatures, by any of the methods."}, "comparison": {"about": "These are calculated steps on ideal slabs, and no forecast of whether or where a film grows, even where the methods agree. A rule that we built on such steps called 22 of 50 published cases of selective deposition rightly (44%), where always saying “no selectivity” gets 25. What follows comes from the same states as the rates above. The precursor's uptake is how often an empty site gains it for at least a second. Where the bound molecule stays that long, every collision is assumed to count, less any that a calculated saddle before that state turns back. Otherwise it's the collisions times the chance of its likeliest reaction that leaves its central atom there. It has a range where a product can fall back or carry that atom off, or where the whole molecule, if it ignored its neighbours, would fill most sites but leaves within a second, as the further step that uses that state up takes a second or no time. Where r²SCAN+rVV10 has a by-product leave within that second, its calculated exit is the further step, and gives no range. By our own criterion the inhibitor stays where a lone molecule takes the layer's form within 100 s at 100 Pa, and then can't return to the gas within a second. A form that loses an H to a metal, or an acidic one to a bare metallic nitride's N or a metal's adsorbed O (whose hop to the metal is assumed), stays instead unless it's over 0.2 eV uphill in free energy, with that H adsorbed or gone as H₂ at 0.1 Pa, and always where we lack the H's energy. The layer is then taken to be complete, unless heat removes one of its molecules, or takes one over the top of a scission on a metal (other than a β hydrogen's), within a second, which may only thin it, and the precursor then has no rate. Nor has it where a form that wouldn't last crosses such a top, or loses one of two fragments other than H, sooner than it returns to the gas. Otherwise, where no form stays the surface is taken to be clean, though a few molecules may still break there, and where only another form does, whose layer wasn't calculated, the precursor has no rate. A layer is full by our own cut-off on what a further molecule gains, and a missing molecule's site is as it was before the inhibitor came. Further bonds, cross-links and reactions of a molecule's leftover ligands are left out, and only a few sorts of loss were searched. A form that has given off a by-product is assumed not to return, though on a hydroxylated oxide it might, by taking a neighbouring OH's proton.", "the_inhibitor's_fate": {"Cu(111)": {"note": "These leave out its decomposition, which has no calculated rate.", "r²SCAN+rVV10": ["stays in another form", "stays unless it decomposes", "stays unless it decomposes"], "rev-vdW-DF2": ["stays but may not fill its layer", "stays but may not fill its layer", "stays only if its by-product can't return"], "optB88-vdW": ["stays but may not fill its layer", "stays only if its by-product can't return", "stays only if its by-product can't return"]}, "SiO₂": {"r²SCAN+rVV10": ["reacts too slowly to stay", "reacts too slowly to stay", "reacts too slowly to stay"], "rev-vdW-DF2": ["reacts too slowly to stay", "reacts too slowly to stay", "reacts too slowly to stay"], "optB88-vdW": ["reacts too slowly to stay", "reacts too slowly to stay", "reacts too slowly to stay"], "HSE06-D3(BJ)": ["reacts too slowly to stay", "reacts too slowly to stay", "reacts too slowly to stay"], "ωB97M-V": ["reacts too slowly to stay", "reacts too slowly to stay", "reacts too slowly to stay"]}}, "log10_of_the_precursor's_uptake_on_Cu(111)_over_that_on_SiO₂": {"without the inhibitor": {"r²SCAN+rVV10": [0.0, -0.1, -0.8], "rev-vdW-DF2": [-1.6, -2.5, -3.1], "optB88-vdW": [-0.1, -0.8, -1.6], "spread": [1.6, 2.4, 2.3]}}, "at_250_C": {"the inhibitor": "By r²SCAN+rVV10, on Cu(111) the inhibitor stays unless it decomposes, and on SiO₂ it reacts too slowly to stay. On Cu(111) the layer's form lasts only if the H that it loses is carried off. On Cu(111) H₂O removes a better-held molecule of the layer in very roughly 10^0 s (C₆H₉* + H₂O → hexyne + OH*, +0.7 eV), which may only thin it, as it's crowded. What that leaves can differ from the calculated gap. On Cu(111) no rate is given for the layer's loss by heat.", "without the inhibitor": "By r²SCAN+rVV10, on Cu(111) the precursor is taken up by reacting (HfCp(NMe₂)₃ → C₁₁H₂₂HfN₃* + H*, by C–H scission), at about 10^4 s⁻¹. On Cu(111) that holds only if the H that it loses doesn't return, which is unlikely unless it reacts further, as the step is uphill in free energy even with that H gone as H₂. On SiO₂ the precursor is taken up by reacting (O–H* + HfCp(NMe₂)₃ → O–Hf(C₅H₅)(NMe₂)₂* + HNMe₂), at about 10^4 s⁻¹. Its calculated uptake is within tenfold on the two by r²SCAN+rVV10 and optB88-vdW, but at least tenfold faster on SiO₂ by rev-vdW-DF2. It's over 1 s⁻¹ on both by all 3 methods."}}, "run_times": {"about": "Measured hours of all the calculations that this pair draws on, most of which other records share. A card is a GPU.", "programs": ["dft", "dft", "PET-MAD-S 1.6.0", "dft-python", "simple-dftd3 1.7"], "r²SCAN+rVV10": {"core_hours": 1735.69, "card_hours": 0.39}, "rev-vdW-DF2": {"core_hours": 155.7}, "optB88-vdW": {"core_hours": 145.4}, "HSE06-D3(BJ)": {"core_hours": 2.66, "card_hours": 0.16}, "ωB97M-V": {"core_hours": 17.11, "card_hours": 0.32}, "searches, and other runs": {"core_hours": 524.86, "card_hours": 0.24}}}